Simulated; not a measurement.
{"formula": "BaNpO4(OH)·H2O", "space_group": "P-1", "property": "Seebeck coefficient against doping and temperature", "of": {"carriers": "electrons"}, "method": {"name": "Boltzmann equation at a constant relaxation time, on HSE06's bands with spin–orbit coupling, as our own script fitted them to its levels and r²SCAN's", "program": "The DFT code and BoltzTraP2 26.3.1", "known_error": "In our only tests with gaps over 1 eV in r²SCAN, on three oxides and TiCoSb, whose gaps reach 2.2 eV, it fell short of all 14 measured coefficients, typically by a third."}, "notes": ["BoltzTraP2 interpolated the bands from 74 k-points that symmetry leaves distinct, and misses further points near the edges by about 1 meV.", "Each mass is that of one parabolic band with as many electrons and the same conductivity or Seebeck coefficient.", "While one sign of carrier conducts, the coefficient depends on how the relaxation time changes with energy, and not on its length. The second set of values has scattering in proportion to the density of states, which in doped crystals missed measurements by more, nearly always falling short, and sometimes had the wrong sign.", "Doping only moves the Fermi level in the static crystal's bands, which is crude at 10²¹ per cm³. Phonon drag and polarons are left out, and whether the crystal can be so doped or so heated isn't calculated.", "The remaining notes are on the crystal's structure and ground state.", "Where empty 5f levels set the gap, that in r²SCAN can be far narrower than a hybrid functional's, and we haven't tested it against measurement.", "With spin–orbit coupling a gap in r²SCAN is usually too narrow, so it needn't be nearer the real one than the gap without."], "caution": "Some of these results are doubtful; see the notes after them.", "structure": {"cell": {"a": 6.79, "b": 7.009, "c": 7.406, "alpha": 89.58, "beta": 65.52, "gamma": 66.42}, "sites": [["Ba", "2i", 0.2089, 0.4601, 0.167], ["Np", "1a", 0, 0, 0], ["Np", "1h", 0.5, 0.5, 0.5], ["O", "2i", 0.0754, 0.2341, 0.9799], ["O", "2i", 0.2108, 0.4918, 0.54], ["O", "2i", 0.2475, 0.8418, 0.0712], ["O", "2i", 0.2938, 0.8658, 0.6585], ["O", "2i", 0.3207, 0.0808, 0.3245], ["O", "2i", 0.4648, 0.4384, 0.7554], ["H", "2i", 0.2667, 0.9543, 0.5612], ["H", "2i", 0.3443, 0.964, 0.2354], ["H", "2i", 0.4774, 0.061, 0.3121]], "relaxed_in": "r²SCAN", "starting_structure": "a calculated one from the Materials Project"}, "values": {"net_doping_per_cm3": [1e+18, 1e+19, 1e+20, 1e+21], "seebeck_coefficient_microvolt_per_K": {"300 K": [-771, -573, -373, -166], "600 K": [-801, -603, -404, -202], "900 K": [-820, -622, -423, -222]}, "seebeck_coefficient_with_scattering_by_density_of_states_microvolt_per_K": {"300 K": [-781, -583, -384, -180], "600 K": [-819, -621, -423, -222], "900 K": [-847, -650, -451, -252]}, "seebeck_coefficient_by_axis_microvolt_per_K": {"best conducting": {"300 K": [-764, -565, -366, -156], "600 K": [-779, -581, -382, -176], "900 K": [-796, -598, -399, -196]}, "second": {"300 K": [-799, -601, -402, -203], "600 K": [-874, -676, -478, -280], "900 K": [-876, -678, -480, -276]}, "third": {"300 K": [-855, -657, -459, -270], "600 K": [-862, -664, -465, -260], "900 K": [-857, -660, -461, -259]}}, "conductivity_over_relaxation_time_1e18_per_ohm_m_s": {"300 K": [9.3e-05, 0.00093, 0.0092, 0.08], "600 K": [4.9e-05, 0.00049, 0.0049, 0.044], "900 K": [3.4e-05, 0.00034, 0.0034, 0.032]}, "conductivity_over_relaxation_time_by_axis_1e18_per_ohm_m_s": {"best conducting": {"300 K": [0.00024, 0.0024, 0.024, 0.2], "600 K": [0.00011, 0.0011, 0.011, 0.097], "900 K": [7e-05, 0.0007, 0.0069, 0.062]}, "second": {"300 K": [2.9e-05, 0.00029, 0.0028, 0.026], "600 K": [2.3e-05, 0.00023, 0.0023, 0.023], "900 K": [2.2e-05, 0.00022, 0.0022, 0.022]}, "third": {"300 K": [1.2e-05, 0.00012, 0.0012, 0.011], "600 K": [1.2e-05, 0.00012, 0.0012, 0.012], "900 K": [1.1e-05, 0.00011, 0.0011, 0.011]}}, "fermi_level_above_the_conduction_band_bottom_eV": {"300 K": [-0.22, -0.16, -0.1, -0.03], "600 K": [-0.45, -0.33, -0.21, -0.09], "900 K": [-0.69, -0.51, -0.33, -0.15]}, "conductivity_mass_in_electron_masses": {"300 K": [300, 300, 310, 350], "600 K": [570, 570, 580, 640], "900 K": [820, 820, 830, 890]}, "seebeck_mass_in_electron_masses": {"300 K": [8.6, 8.6, 8.5, 7.1], "600 K": [5.4, 5.4, 5.4, 4.9], "900 K": [4.2, 4.2, 4.1, 3.8]}, "highest_power_factor_over_relaxation_time_1e10_W_per_m_K2_s": {"300 K": 0.24, "600 K": 0.18, "900 K": 0.16}, "doping_at_that_power_factor_per_cm3": {"300 K": 7e+20, "600 K": 1e+21, "900 K": 1e+21}, "seebeck_coefficient_at_that_power_factor_microvolt_per_K": {"300 K": -206, "600 K": -202, "900 K": -222}, "gap_of_these_bands_eV": 3.18}, "ground_state": {"method": "r²SCAN", "program": "dft", "energy_above_hull_meV_per_atom": 30, "magnetic_order": "none"}, "notes_on_the_results": {"notes": ["The electrons are so heavy that they may hop rather than move in bands, which the calculation assumes.", "The bands are r²SCAN's, corrected by a fit to HSE06's own levels at 40 k-points. Near the edges the fit misses a point that is left out of it by about 6 meV, on average.", "The bands have a gap of 3.18 eV, against a gap of 1.37 eV in r²SCAN with spin–orbit coupling. HSE06 places f bands only roughly, so these results would be unreliable if the narrow f bands of Np lay near a band edge, which this calculation doesn't tell.", "Within 0.3 eV of their bottom, the conduction bands have minima at the zone-boundary point k = (0, 0.5, −0.5) (one valley) and at the zone-boundary point k = (0.5, 0, 0.5) (one valley, 0.10 eV higher). Here k is in the reciprocal axes of the conventional cell. Valleys with a barrier of under 15 meV between them count as one.", "The electrons are so heavy that their band is probably the f band of Np, so these values are unreliable.", "The values without an axis are for grains of all orientations side by side. In so low a symmetry the axes are the conductivity's principal ones, which are found anew at each doping and temperature. It can conduct under 5% as well along the third as it does at best, so the coefficient there is of little use.", "The highest power factor is sought among the dopings of 10¹⁷ to 10²¹ per cm³ that give the coefficient the carriers' own sign, and leave the Fermi level within 0.5 eV of the gap. At 600 and 900 K it is still rising at one of those limits."]}, "run_times": {"this_property": ["r²SCAN+SOC single point with band energies, 4 runs (22 atoms, 36 k-points): from 73 s (bands at 8 k-points) to 2.4 min (bands at 74 k-points) on 16 vCPUs (AMD EPYC), summing to 6.6 min.", "Gaussian-process model of a hybrid's correction to the bands, 3 runs: 1 s each on 4 vCPUs (Intel Xeon), summing to 3 s.", "HSE06+SOC single point with band energies, 2 runs (22 atoms, 18 k-points, light settings): 16 min (bands at 12 k-points) and 27 min (bands at 18 k-points) on 16 vCPUs (AMD EPYC).", "BoltzTraP2, band interpolation and Boltzmann transport (22 atoms, 14 bands, 74 irreducible k-points): 5 s on 4 vCPUs (Intel Xeon).", "BoltzTraP2, band interpolation and search for valleys (22 atoms, 14 bands, 74 irreducible k-points): 2 s on 4 vCPUs (Intel Xeon).", "Together these used 13 vCPU-hours."]}}